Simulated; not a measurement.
{"step": "Ge–H + HF → Ge–F + H₂", "site": "a dangling bond on Ge, backed by two Si and one Ge", "place": "0.5 Å into the Si₀.₅Ge₀.₅ from interface 2, relaxed Si₀.₅Ge₀.₅(001) under SiO₂", "stack": "SiO₂ on relaxed Si₀.₅Ge₀.₅(001)", "series": ["a molecule that takes the H off one passivated site (at H109, a dangling bond on Ge, backed by two Si and one Ge) in a stack of SiO₂ on relaxed Si₀.₅Ge₀.₅(001), by the molecule", "the step X–H + HF → X–F + H₂ (X is the site's own atom), at the dangling bonds in a stack of SiO₂ on relaxed Si₀.₅Ge₀.₅(001)", "X–H + HF → X–F + H₂ (X is the site's own atom), at the dangling bond that H109 leaves in a stack of SiO₂ on relaxed Si₀.₇₅Ge₀.₂₅(001), and in stacks of the same bonding, by the channel's share of Ge"], "model": "The clean cell has 212 atoms and is 11.1 × 11.1 Å in the plane. It repeats 18 Å of Si₀.₅Ge₀.₅ and 12 Å of amorphous SiO₂, with no vacuum. In the plane the Si₀.₅Ge₀.₅ has r²SCAN's lattice constant (a = 5.550 Å). The alloy is ordered, but its atoms that bond to the film's anions are all Si, and those that bear H are Ge. Its band edges are those of a 16-atom cell, which in r²SCAN lay within 0.06 eV (about 10% of the gap) of the mean of six random 64-atom ones. The film is one small, fully bonded network of about 2.2 g/cm³, which stands in for the glass. The channel's atoms with one, two and three bonds to O number 5, 2 and 1 at interface 1, and 4, 3 and 2 at interface 2. The cell is one of 48 networks that were annealed by switching bonds under a model of springs, with four H atoms on chosen sorts of site. The learned potential PET-MAD relaxed the lowest, and r²SCAN chose among eight for a low energy, a clean gap, a small field in the channel and a usual density. The cell was aged until 47 anneals and pushes with PET-MAD proposed nothing that r²SCAN put 0.01 eV lower. r²SCAN then relaxed its atoms and its period. A real interface has many local structures, and this is only one.", "method": "Plane-wave PAW DFT in our DFT code, with waves that fade out about a cutoff of 510 eV and end at 561, the one k-point (¼, ¼, ¼) and 0.01 eV of Gaussian smearing. A model of springs sketched routes for this step, with its possible partners and the sides from which they meet. A learned potential followed those, and proposed 2 routes. The meta-GGA r²SCAN took a single point at each one's top, and relaxed the ends of each, with all atoms free in a fixed lattice. It ran a climbing-image nudged elastic band of five inner images on 1 of them. The screened hybrid HSE06 then relaxed that route's ends and band again. The values in the double range-separated hybrid HISS are single points on HSE06's structures. The values in r²SCAN+rVV10 and the GGA RPBE are single points on r²SCAN's structures. The periodic images of each stage's fitted dipole are removed by this study's own model of layered dielectrics. Every functional's start, top and end were solved with a search for lower electronic states. This is one step at one site of one model, and another mechanism can be lower. The energies have no vibrations, tunnelling or temperature.", "known_errors": "Against 10 measured activation energies of H₂'s reaction with dangling bonds and of the H's loss, with zero-point terms, HSE06 was 0.35 eV off on average (16% of their size). That missed our marks, but beat predicting no change between like cases. The others' mean misses were: HISS 0.36 eV (17%), r²SCAN 0.39 eV (18%). At the Si and Ge of a channel, its barriers counted from H₂ in the gas were on average 0.33 eV too low (21%), and its energies to free an H atom 0.48 eV too high (18%). Some of the measured barriers count from H₂ dissolved in the oxide, which could move that first error by 0.1 eV (6%) either way. Those are all in Si, SiGe, SiC or SiO₂, and no other material's, passivant's or step's energy was checked. In 162 cases drawn at random, a wider search from another seed found a top over 0.1 eV lower in r²SCAN for 11, by up to 1.05 eV (65% of its barrier). In 124 cases, VASP's r²SCAN barrier on the same structures differed by 0.01 eV on average (0.9%). A site alone was relaxed once from the clean stack's structure, with no search for lower forms. ", "notes": ["In r²SCAN another route's end, with the products placed otherwise, lies 0.62 eV under this one's, so the barrier from there is that much higher."], "conventions": "The reaction energy is the end's less the start's. Each is this route's own local minimum, with the reactants or the products side by side, and their lowest form can lie well under it. Atoms keep their numbers in the clean stack, but for added ones and the site's own H, which follow those, and z runs across the layers. Each near atom is given in one periodic image, so a bond may cross the cell's edge. An IAO charge is an atom's charge in our DFT code's intrinsic atomic orbitals.", "bonds_in_HSE06": {"broken": ["Ge3–H213", "F214–H215"], "formed": ["Ge3–F214", "H213–H215"]}, "barrier_eV": {"HSE06": 1.55, "HISS": 1.7, "r²SCAN": 1.45, "r²SCAN+rVV10": 1.45, "RPBE": 1.24}, "reverse_barrier_eV": {"HSE06": 1.07, "HISS": 1.21, "r²SCAN": 1.04, "r²SCAN+rVV10": 1.04, "RPBE": 0.9}, "reaction_energy_eV": {"HSE06": 0.48, "HISS": 0.5, "r²SCAN": 0.41, "r²SCAN+rVV10": 0.42, "RPBE": 0.34}, "eV over the neutral passivated site alone and HF in the gas": {"start": {"HSE06": 0.18, "HISS": 0.12, "r²SCAN": -0.03, "r²SCAN+rVV10": -0.18, "RPBE": 0.55}, "top": {"HSE06": 1.72, "HISS": 1.82, "r²SCAN": 1.43, "r²SCAN+rVV10": 1.27, "RPBE": 1.79}, "end": {"HSE06": 0.66, "HISS": 0.62, "r²SCAN": 0.39, "r²SCAN+rVV10": 0.24, "RPBE": 0.89}}, "eV over the neutral passivated site alone and H₂ in the gas": {"start": {"HSE06": 0.27, "HISS": 0.21, "r²SCAN": 0.28, "r²SCAN+rVV10": 0.18, "RPBE": 0.7}, "top": {"HSE06": 1.82, "HISS": 1.91, "r²SCAN": 1.74, "r²SCAN+rVV10": 1.63, "RPBE": 1.94}, "end": {"HSE06": 0.75, "HISS": 0.7, "r²SCAN": 0.7, "r²SCAN+rVV10": 0.6, "RPBE": 1.04}}, "reaction_energy_between_the_separated_parts_eV": {"HSE06": -0.09, "HISS": -0.09, "r²SCAN": -0.31, "r²SCAN+rVV10": -0.36, "RPBE": -0.15}, "agreement_of_the_functionals": {"spread_of_the_barrier": "0.46 eV, or 30% of HSE06's barrier", "all_give_the_reaction_energy_one_sign": true}, "paths": {"HSE06": {"distance_along_it_angstrom": [0.0, 0.84, 1.65, 2.69, 3.53, 4.08, 5.51], "uncorrected_energy_eV": [0.0, 0.17, 0.23, 1.55, 0.91, 0.73, 0.48], "lengths_angstrom": {"Ge3–H213": [1.52, 1.54, 1.56, 1.83, 2.36, 2.59, 2.95], "Ge3–F214": [3.06, 3.05, 2.93, 2.12, 1.81, 1.79, 1.77], "H213–H215": [2.3, 1.66, 1.42, 0.89, 0.75, 0.74, 0.74], "F214–H215": [0.95, 0.93, 0.94, 1.34, 1.84, 1.92, 2.03]}}, "r²SCAN": {"distance_along_it_angstrom": [0.0, 0.87, 1.6, 2.69, 3.59, 4.51, 5.59], "uncorrected_energy_eV": [0.0, 0.15, 0.2, 1.45, 0.8, 0.55, 0.41], "lengths_angstrom": {"Ge3–H213": [1.52, 1.53, 1.55, 1.83, 2.43, 2.71, 3.0], "Ge3–F214": [3.09, 3.04, 2.97, 2.14, 1.81, 1.79, 1.78], "H213–H215": [2.28, 1.69, 1.43, 0.88, 0.74, 0.74, 0.74], "F214–H215": [0.95, 0.93, 0.94, 1.35, 1.86, 1.97, 2.04]}}}, "hydrogen's_vibrations_in_r²SCAN": {"moving_atoms_with_all_others_held": ["H213", "H215"], "harmonic_modes_per_cm": {"start": [590, 661, 706, 908, 2161, 3231], "top": ["791i", 299, 901, 998, 1480, 2493], "end": [326, 405, 436, 582, 738, 4452]}, "zero_point_energy_to_add_eV": {"barrier": {"H": -0.129, "D": -0.091}, "reverse_barrier": {"H": -0.048, "D": -0.034}, "reaction_energy": {"H": -0.082, "D": -0.058}}}, "rates": {"about": "Estimates as (kT/h) exp(−barrier/kT), with any zero-point term above, and with no entropy or tunnelling. They are for atoms that already lie as at that end, so the supply of a reactant isn't in them. A barrier under 0.15 eV has none, nor has a path with no top between its ends, or an end that is held or that lies over a dip. The isotope ratio is from the harmonic partition functions of the modes above. An error of 0.1 eV is a factor of 18 at 125 °C, and of 6 at 400 °C.", "forward at 125 °C": {"log10_per_second": {"HSE06": -5.1, "HISS": -7.0, "r²SCAN": -3.8, "r²SCAN+rVV10": -3.8, "RPBE": -1.1}, "spread_in_decades": 5.9, "rate_over_that_with_D_for_every_moving_H": 3.2}, "forward at 400 °C": {"log10_per_second": {"HSE06": 2.5, "HISS": 1.4, "r²SCAN": 3.3, "r²SCAN+rVV10": 3.3, "RPBE": 4.8}, "spread_in_decades": 3.4, "rate_over_that_with_D_for_every_moving_H": 2.1}, "reverse at 125 °C": {"log10_per_second": {"HSE06": 0.0, "HISS": -1.8, "r²SCAN": 0.4, "r²SCAN+rVV10": 0.4, "RPBE": 2.1}, "spread_in_decades": 3.9, "rate_over_that_with_D_for_every_moving_H": 2.3}, "reverse at 400 °C": {"log10_per_second": {"HSE06": 5.5, "HISS": 4.4, "r²SCAN": 5.7, "r²SCAN+rVV10": 5.7, "RPBE": 6.8}, "spread_in_decades": 2.4, "rate_over_that_with_D_for_every_moving_H": 2.0}}, "electrons_in_HSE06": {"gap of Si₀.₅Ge₀.₅, eV": 0.93, "start": {"iao_charges": {"H213": -0.04, "F214": -0.51, "H215": 0.44, "Ge3": 0.0}}, "top": {"iao_charges": {"H213": -0.07, "F214": -0.6, "H215": 0.24, "Ge3": 0.32}}, "end": {"iao_charges": {"H213": -0.03, "F214": -0.54, "H215": 0.04, "Ge3": 0.45}}}, "ends_in_HSE06": {"start": [{"atom": "H213", "bonds_angstrom": {"Ge3": 1.518}}, {"atom": "F214", "bonds_angstrom": {"H215": 0.948}}, {"atom": "H215", "bonds_angstrom": {"F214": 0.948}}, {"atom": "Ge3", "bonds_angstrom": {"H213": 1.518, "Si108": 2.337, "Si12": 2.411, "Ge11": 2.451}, "bond_angles_degrees": [98.6, 99.9, 109.0, 110.8, 114.9, 120.9]}], "end": [{"atom": "H213", "bonds_angstrom": {"H215": 0.74}}, {"atom": "F214", "bonds_angstrom": {"Ge3": 1.771}}, {"atom": "H215", "bonds_angstrom": {"H213": 0.74}}, {"atom": "Ge3", "bonds_angstrom": {"F214": 1.771, "Si108": 2.344, "Si12": 2.398, "Ge11": 2.498}, "bond_angles_degrees": [96.9, 98.8, 109.2, 114.4, 115.5, 122.9]}]}, "near_atoms_in_HSE06_angstrom": {"start": {"H215": [1.79, -0.27, -0.24], "H213": [-0.38, 0.16, 0.36], "F214": [1.4, -0.99, -0.7], "Ge3": [-1.28, -1.0, 0.78], "O111": [2.47, 0.82, 0.67], "O110": [0.64, 2.6, 0.7], "O200": [-2.37, 1.18, -1.55], "Si4": [2.1, 2.3, 0.03], "O177": [-0.08, 1.31, -2.83], "O191": [2.04, 2.1, -1.6], "Si12": [-0.06, -2.59, 2.11], "Si15": [2.98, -0.06, 2.0], "Si108": [-2.8, -1.93, -0.73], "Ge11": [-2.86, 0.2, 2.21], "Si122": [-1.56, 1.91, -2.74], "Si10": [-0.21, 3.06, 2.06], "Si118": [1.51, 1.5, -3.03], "O194": [2.01, -2.46, -2.7], "Si19": [-1.39, 1.54, 3.54], "O210": [2.26, 0.1, -3.39], "Si2": [1.79, -3.55, 0.93], "Si136": [-3.93, 0.7, -1.55], "O168": [1.49, -4.0, -0.64], "Si7": [3.72, -2.07, 1.0], "O144": [-3.07, 3.09, 0.59], "O163": [-3.56, -2.82, 0.39], "O145": [-1.64, 3.49, -2.49], "Si8": [-4.1, 1.91, 1.07], "Si125": [2.22, -1.44, -3.91], "Si1": [-1.95, 4.2, 1.02], "Si138": [2.22, -3.93, -2.08], "O207": [-4.75, 1.33, -0.32], "O180": [4.47, -2.22, -0.5], "O208": [-1.41, 4.93, -0.34]}, "top, those over 0.1 Å from the start": {"H215": [0.0, 0.0, 0.0], "H213": [-0.6, 0.5, 0.43], "F214": [0.5, -1.17, -0.41], "Ge3": [-1.27, -1.18, 0.75], "O194": [2.04, -2.36, -2.54]}, "end, those over 0.1 Å from the start": {"H215": [-0.79, 1.43, 0.25], "H213": [-1.49, 1.67, 0.28], "F214": [0.13, -0.37, 0.09], "Ge3": [-1.26, -1.22, 0.76], "O111": [2.61, 0.86, 0.63], "O110": [0.83, 2.7, 0.79], "O200": [-2.38, 1.08, -1.68], "Si12": [-0.03, -2.71, 2.19], "Ge11": [-2.77, 0.2, 2.17], "O194": [1.99, -2.33, -2.5], "Si138": [2.16, -3.86, -2.02]}}, "run_times": ["r²SCAN relaxation in our DFT code (212 atoms): 49 s on 16 vCPUs (AMD EPYC).", "r²SCAN single point with a search for lower states in our DFT code, 5 runs (212 to 214 atoms): 111 to 160 s each on 16 vCPUs (AMD EPYC).", "sketches of the reaction's routes from a model of springs: 5 s on 2 vCPUs (AMD EPYC).", "searches for saddles and their ends with a learned potential, and not DFT (214 atoms): 121 s on one shared H100.", "r²SCAN single point in our DFT code, 2 runs (214 atoms): 50 to 90 s each on 16 vCPUs (AMD EPYC, AMD EPYC 9755).", "r²SCAN relaxation of a reaction's end in our DFT code, 5 runs (212 to 214 atoms): 99 to 245 s each on 16 vCPUs (AMD EPYC, AMD EPYC 9755, Intel Xeon, Intel Xeon 6975P-C).", "r²SCAN elastic band in our DFT code (214 atoms): 892 s on 16 vCPUs (AMD EPYC).", "HSE06 relaxation in our DFT code (212 atoms): 384 s on 16 vCPUs (AMD EPYC).", "HSE06 single point with a search for lower states in our DFT code (212 atoms): 36 s on one H100.", "HSE06 relaxation of a reaction's end in our DFT code, 3 runs (212 to 214 atoms): 367 to 659 s each on 16 vCPUs (AMD EPYC, Intel Xeon).", "HSE06 elastic band in our DFT code (214 atoms): 2,070 s on 32 vCPUs (AMD EPYC).", "HSE06 single point with a search for lower states in our DFT code, 4 runs (212 to 214 atoms): 549 to 1,765 s each on 32 vCPUs (AMD EPYC, AMD EPYC 9755, Intel Xeon).", "HISS single point with a search for lower states in our DFT code, 4 runs (212 to 214 atoms): 595 to 1,258 s each on 32 vCPUs (AMD EPYC).", "HISS single point with a search for lower states in our DFT code (212 atoms): 56 s on one H200.", "RPBE single point with a search for lower states in our DFT code, 5 runs (212 to 214 atoms): 100 to 203 s each on 16 vCPUs (Intel Xeon).", "r²SCAN+rVV10 single point with a search for lower states in our DFT code, 5 runs (212 to 214 atoms): 94 to 641 s each on 16 vCPUs (AMD EPYC, Intel Xeon).", "r²SCAN displacements of hydrogen in our DFT code, 3 runs (214 atoms): 368 to 1,391 s each on 16 vCPUs (AMD EPYC, Intel Xeon)."]}